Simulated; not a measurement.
{"formula": "CuAu2", "space_group": "I4/mmm", "property": "relaxed structure and formation energy", "method": {"name": "r²SCAN", "program": "dft", "known_error": "On alloys and other crystals with few anions or none in our tests, it missed measured formation enthalpies by 0.05 eV per atom and volumes by 1.5% on average. Its competing phases and elements may have used any of our builds. Put on one zero, their energies agreed within 0.13 meV per atom in nine of ten, but about one magnetic run in fifty ended in another state."}, "notes": ["The values with spin–orbit coupling rest on a further run, with no atom moved. All the others leave it out.", "The hull is built from a list of measured and predicted phases of these elements, in the same method. Most of those were relaxed by a learned potential and then loosely by DFT, which in a few left the potential's cell as it was.", "In our tests the cohesive energies of 22 transition metals missed by 0.4 eV per atom on average, and a compound carries its elements' errors in proportion.", "The states at the Fermi level are averaged over about 0.1 eV.", "The formation energy is relative to fcc Cu and fcc Au.", "Our list of phases has no other structure of this formula, so none was compared."], "values": {"formation_energy_eV_per_atom": -0.047, "energy_above_hull_meV_per_atom": 0, "cohesive_energy_eV_per_atom": 3.63, "band_gap_eV": 0.0, "states_at_fermi_level_per_eV_per_atom": 0.28, "unenhanced_sommerfeld_coefficient_mJ_per_K2_per_mol_of_atoms": 0.65, "density_g_per_cm3": 16.27, "volume_Å3_per_atom": 15.57, "magnetic_order": "none", "formation_energy_with_spin_orbit_eV_per_atom": -0.054, "band_gap_with_spin_orbit_eV": 0.0, "states_at_fermi_level_with_spin_orbit_per_eV_per_atom": 0.28, "dimensions_of_bonding": 3, "is_polar": false, "nearest_neighbours_Å": {"Cu–Au": 2.68}, "neighbours": {"Cu": "8 Au at 2.68 Å and 4 Cu at 2.85 Å [cuboctahedron]", "Au": "4 Cu at 2.68 Å and 8 Au (4 at 2.85 and 4 at 2.98 Å) [cuboctahedron]"}, "lowest_mixture_of_other_formulas": [{"formula": "Cu3Au5", "space_group": "P4/mmm", "share_of_atoms": 0.8, "formation_energy_eV_per_atom": -0.048, "structure_is_from": "Alexandria"}, {"formula": "CuAu5", "space_group": "P4/mmm", "share_of_atoms": 0.2, "formation_energy_eV_per_atom": -0.022, "structure_is_from": "Alexandria"}], "energy_above_that_mixture_meV_per_atom": -5}, "structure": {"cell": {"a": 2.853, "c": 11.478}, "sites": [["Cu", "2a", 0, 0, 0], ["Au", "4e", 0, 0, 0.3457]], "relaxed_in": "r²SCAN", "before_relaxation": {"source": "a calculated one from the Alexandria database", "space_group": "Immm", "cell": {"a": 2.956, "b": 3.593, "c": 9.15}, "sites": [["Cu", "2a", 0, 0, 0], ["Au", "4i", 0, 0, 0.3439]]}}, "notes_on_the_results": {"notes": ["DFT reaches this structure both by itself and after a learned potential has taken the relaxation's first steps. No distortion of lower symmetry was looked for, except any that an order of spins or orbitals brings, so the crystal may be unstable against one.", "The crystal's relaxation began in space group Immm with 3 atoms in the primitive cell, and ended within 0.03 Å of the higher symmetry of space group I4/mmm.", "The relaxed crystal is itself among the listed phases, one from Alexandria.", "No lower state came from starting with parallel spins."]}, "run_times": {"relaxation_and_ground_state": ["The learned potential PET-MAD, first guess at the structure, which DFT may not use (3 atoms): 12 s on 4 vCPUs (AMD EPYC).", "r²SCAN single point, 8 runs (3 atoms): from 5 s (675 k-points, light settings) to 10 s (720 k-points, spin-polarised, light settings) on 4 vCPUs (Intel Xeon), summing to 63 s.", "r²SCAN relaxation, 4 runs (3 atoms): from 6 s (320 k-points, 7 steps) to 17 s (784 k-points, 6 steps) on 4 vCPUs (Intel Xeon), summing to 44 s.", "r²SCAN relaxation, 2 runs (3 atoms): 19 s (4,608 k-points, 6 steps) and 27 s (4,500 k-points, 16 steps) on 16 vCPUs (Intel Xeon).", "r²SCAN single point with band energies (3 atoms, 1,125 k-points, bands at 351 k-points): 11 s on 4 vCPUs (Intel Xeon).", "r²SCAN single point with density of states (3 atoms, 3,087 k-points): 15 s on 4 vCPUs (Intel Xeon).", "r²SCAN+SOC single point with density of states (3 atoms, 3,087 k-points): 17 s on 16 vCPUs (Intel Xeon).", "Together these used 26 vCPU-minutes."]}}